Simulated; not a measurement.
{"formula": "Pd3Au3Zn2", "space_group": "P-62m", "property": "Mössbauer parameters", "of": {"nucleus": "197Au"}, "method": {"name": "r²SCAN", "program": "dft", "known_error": "Those of linear gold(I) were 11 to 38% too small, and those of square-planar gold(III) up to 1.9 mm/s off, most of all where the measured one is near zero."}, "notes": ["Spin–orbit coupling is left out, which can move the gradients at and beside Au. In our tests it moved some heavy elements' by next to nothing, and Bi's in Bi₂Se₃ by over half."], "structure": {"cell": {"a": 7.017, "c": 2.93}, "sites": [["Pd", "3f", 0.4, 0, 0], ["Au", "3g", 0.7614, 0, 0.5], ["Zn", "2d", "1/3", "2/3", 0.5]], "relaxed_in": "r²SCAN", "starting_structure": "a calculated one from the Alexandria database"}, "values": {"sites": {"Au": {"isomer_shift_mm_per_s": null, "quadrupole_splitting_mm_per_s": -0.72, "Vzz_1e21_V_per_m2": -6.82, "asymmetry": 0.06, "Vzz_axis": "at right angles to c"}}}, "ground_state": {"method": "r²SCAN", "program": "dft", "energy_above_hull_meV_per_atom": 32, "magnetic_order": "none"}, "notes_on_the_results": {"notes": ["The parameters are for atoms at rest. Velocities are for the γ ray of 77.3 keV. The splitting has the sign of eQVzz, for the ground level's tabulated quadrupole moment Q of +547 mb (Stone, IAEA, INDC(NDS)-0833, 2021).", "At Au the isomer shift comes out as +0.38 mm/s.", "By Löwdin's projections in the DFT code, Au's d orbitals hold 9.78 electrons, and dxy + dx²−y² − (dxz + dyz)/2 − dz² is +0.02, with z along the axis of Vzz. These counts move charge from anions to cations, so they compare only between sites with like neighbours, and to about 0.03 electron. A positive imbalance makes Vzz more positive, but uneven p orbitals, which aren't counted, often outweigh it.", "The isomer shift is against a source in Pt, from the density at the nucleus by a straight line that is fitted to the measured shifts of 12 sites. It misses those by nearly a fifth of their range, so the shift isn't given as a value."]}, "run_times": {"this_property": ["r²SCAN single point with electric field gradients (8 atoms, 4,032 k-points): 70 s on 4 vCPUs (Intel Xeon).", "r²SCAN single point with electric field gradients on a coarser k-mesh as a check (8 atoms, 1,782 k-points): 46 s on 4 vCPUs (Intel Xeon).", "r²SCAN single point (8 atoms, 833 k-points): 17 s on 4 vCPUs (AMD EPYC).", "Together these used 8.9 vCPU-minutes."]}}